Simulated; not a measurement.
{"formula": "ZrN", "space_group": "P6_3/mmc", "property": "band gap", "method": {"name": "HSE06, without phonons or spin–orbit coupling", "program": "dft", "known_error": "In our tests HSE06 closed several narrow gaps, of up to 0.3 eV, and an optical one of 0.75 eV. A zero can also be false where the real crystal has a lower symmetry."}, "notes": ["The calculation keeps the crystal's symmetry, so it could miss a gap that needs orbitals or charges to order, or atoms to pair."], "caution": "The crystal's structure or ground state is in some doubt; see the notes after the results.", "structure": {"cell": {"a": 3.186, "c": 5.486}, "sites": [["Zr", "2c", "1/3", "2/3", 0.25], ["N", "2a", 0, 0, 0]], "relaxed_in": "r²SCAN", "starting_structure": "a calculated one from the Materials Project"}, "values": {"band_gap_eV": 0.0}, "measured": ["Measured on ZrN (phase not stated): band gap 0 eV (metallic, no gap).", "Measured on ZrN (NaCl type, Fm-3m): band gap 0 eV (a metal, no gap)."], "ground_state": {"method": "r²SCAN", "program": "dft", "energy_above_hull_meV_per_atom": 59, "band_gap_eV": 0.0, "magnetic_order": "none"}, "notes_on_the_results": {"notes": ["The remaining notes are on the crystal's structure and ground state.", "The crystal lies 59 meV per atom above another structure of this formula, one from our own calculations in space group P6_3/mmc too but with its atoms arranged differently.", "Another structure of this formula, a measured one (COD 1538058) in space group Fm-3m, lies 42 meV per atom below the crystal."]}, "run_times": {"this_property": ["HSE06 single point with band energies (4 atoms, 405 k-points, bands at 8 k-points): 48 s on 16 vCPUs (AMD EPYC)."]}}